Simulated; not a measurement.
{"formula": "AgAuBr3", "space_group": "P-1", "property": "electric field gradients and quadrupole couplings", "method": {"name": "r²SCAN+rVV10", "program": "dft", "known_error": "These runs use the DFT code's usual PAW data, as the ground state did."}, "notes": ["The gradients are for atoms at rest. Vzz is the tensor's principal value of largest size. A coupling is the size of eQVzz/h, for the isotope's tabulated quadrupole moment Q (Stone, IAEA, INDC(NDS)-0833, 2021). A site's number counts its element's sites in the structure's order.", "Spin–orbit coupling is left out, which can move the gradients at and beside Au. In our tests it moved some heavy elements' by next to nothing, and Bi's in Bi₂Se₃ by over half.", "The gradients are those of the magnetic state, whose order, uneven filling of the orbitals or slight distortion can give a site a gradient or an asymmetry that the structure's symmetry forbids. Where it makes a site's atoms differ, the largest is given. An NQR line leaves out the hyperfine field of that order, which would split it.", "The remaining notes are on the crystal's structure and ground state.", "Without a U, r²SCAN+rVV10 can turn an insulating oxide or halide with moments into a metal.", "r²SCAN+rVV10 can give a metal moments that are too large, or that the real one lacks, and can choose the wrong order."], "caution": "Some of these results are doubtful; see the notes after them.", "values": {"sites": {"Ag": {"Vzz_1e21_V_per_m2": 3.97, "asymmetry": 0.83}, "Au": {"Vzz_1e21_V_per_m2": -9.48, "asymmetry": 0.68, "Vzz_axis": "towards a neighbouring Br", "isotope": "197Au", "quadrupole_coupling_size_MHz": 125, "highest_NQR_line_MHz": 67.3}, "Br1": {"Vzz_1e21_V_per_m2": -32.8, "asymmetry": 0.81, "isotope": "79Br", "quadrupole_coupling_size_MHz": 245, "highest_NQR_line_MHz": 135}, "Br2": {"Vzz_1e21_V_per_m2": 35.4, "asymmetry": 0.54, "isotope": "79Br", "quadrupole_coupling_size_MHz": 264, "highest_NQR_line_MHz": 138}, "Br3": {"Vzz_1e21_V_per_m2": 43.4, "asymmetry": 0.55, "isotope": "79Br", "quadrupole_coupling_size_MHz": 324, "highest_NQR_line_MHz": 170}}}, "structure": {"cell": {"a": 6.698, "b": 7.223, "c": 6.885, "alpha": 87.91, "beta": 66.19, "gamma": 64.76}, "sites": [["Ag", "2i", 0.1664, 0.4811, 0.1556], ["Au", "2i", 0.1804, 0.9816, 0.6757], ["Br", "2i", 0.0122, 0.7655, 0.5671], ["Br", "2i", 0.3062, 0.2374, 0.7649], ["Br", "2i", 0.37, 0.7128, 0.8835]], "relaxed_in": "r²SCAN+rVV10", "starting_structure": "a calculated one from the Alexandria database"}, "ground_state": {"method": "r²SCAN+rVV10", "program": "dft", "energy_above_hull_meV_per_atom": 78, "magnetic_order": "antiferromagnetic", "kind_of_order_is_decided_in_this_method": false}, "notes_on_the_results": {"notes": ["By Löwdin's projections in the DFT code, Au's d orbitals hold 9.60 electrons, and dxy + dx²−y² − (dxz + dyz)/2 − dz² is +0.17, with z along the axis of Vzz. These counts move charge from anions to cations, so they compare only between sites with like neighbours, and to about 0.03 electron. A positive imbalance makes Vzz more positive, but uneven p orbitals, which aren't counted, often outweigh it.", "The gradient at Au is less sure than the known error says. Those of linear gold(I) were 11 to 38% too small, and those of square-planar gold(III) up to 1.9 mm/s off, most of all where the measured one is near zero.", "At Ag, Br1, Br2 and Br3, a coarser mesh of k-points may change the gradient by up to a quarter, or by 0.04 × 10²¹ V/m² where it is small.", "Where the asymmetry is near 1, Vzz's sign and axis say little.", "The remaining notes are on the crystal's structure and ground state.", "The magnetic order is undecided, since the lowest states are too close to rank with confidence."]}, "run_times": {"this_property": ["r²SCAN+rVV10 single point with electric field gradients (10 atoms, 1,560 k-points, spin-polarised): 7.9 min on 60 vCPUs (Intel Xeon).", "r²SCAN+rVV10 single point with electric field gradients on a coarser k-mesh as a check (10 atoms, 800 k-points, spin-polarised): 6.0 min on 16 vCPUs (Intel Xeon).", "r²SCAN+rVV10 single point (10 atoms, 392 k-points, spin-polarised): 4.6 min on 16 vCPUs (Intel Xeon).", "Together these used 11 vCPU-hours."]}}